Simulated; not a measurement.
{"defect": "interstitial H", "place": "1.4 Å into the InP from interface 1, the upper cation-terminated (001) face of InP under Al₂O₃", "stack": "Al₂O₃ on In-terminated InP(001)", "series": ["interstitial H in a stack of Al₂O₃ on In-terminated InP(001), by its depth at interface 1, the upper cation-terminated (001) face of InP under Al₂O₃"], "model": "The clean cell has 262 atoms and is 11.8 × 11.8 Å in the plane. It repeats 19 Å of InP and 13 Å of amorphous Al₂O₃, with no vacuum. The cell is a periodic stack of 19 Å of InP(001), at its own r²SCAN lattice in the plane, and 13 Å of amorphous Al₂O₃, of about 3.2 g/cm³. The channel's two faces have 34 In–O and 2 In–H bonds. The film has just enough oxygen to close every shell. The learned potentials NEP89 and PET-MAD melted the film and cooled it over about 140 ps, with restraints that kept the faces' chosen bonds, the layers and a small dipole, and kept it from crystallising. It was chosen from several such quenches for a clean gap and a weak field in the channel, in r²SCAN, as Al₂O₃ on cation-terminated In₀.₅Ga₀.₅As(001), whose elements were then changed. r²SCAN made and undid 12 defects in it, to let it settle, and relaxed its atoms and its period. A real interface has many local structures, and this is only one model. The disorder of so small a cell leaves a built-in field of about 0.5 V/nm in the film, in HSE06, which shifts its levels with depth.", "method": "Plane-wave PAW DFT in our DFT code, with waves that fade out about a cutoff of 510 eV and end at 561, the one k-point (¼, ¼, ¼) and 0.01 eV of Gaussian smearing. The meta-GGA r²SCAN and the screened hybrid HSE06 each relaxed all the atoms, at a fixed lattice. The learned potential PET-MAD, which knows no charge, relaxed 74 starts near this site and proposed 32 forms. Rough neutral single points, and then the relaxed states' orbitals, suggested which charges could be stable with the Fermi level between about -0.2 and 1.6 eV on HSE06's scale below. No charge past ±4 was tried, nor past ±2 in a cell that differs from the clean one only by an O atom or an added H. r²SCAN relaxed the likeliest forms, and some that were built by rule, with the charge +1, 0 or −1. In each charge that it held, it also relaxed any new form among the lowest two that another learned potential found from those forms and 32 or more distortions. That search had two rounds, whose starts and forms are counted together, repeats included. The second had more and other distortions, and handed up to twice as many forms to r²SCAN. HSE06 relaxed the lowest of them and further starts, with the charge +1, 0 or −1. Each charge's lowest state was then solved again, in every functional, with a free spin and a search for lower electronic states. A charge counts only if it stays at the defect. Its periodic images are removed by this study's own solution of Komsa and Pasquarello's model, with a Gaussian charge and a fitted dipole between layers of calculated permittivity, lined up at the far atoms. As a check, HSE06 relaxed each state again in a cell of twice the area, without that search. A layer's band edges are calculated apart, in the same functional on a k-mesh, and lined up by the potential at its inner atoms. They are the bulk material's, and lack a thin layer's confinement, though a monolayer's are those of the lone sheet. A crystal's have r²SCAN's shift from spin–orbit coupling, which nothing else has, and a glass's lie in the tails of its bands. No energy has vibrations or temperature.", "known_errors": "Against 10 measured levels of dangling bonds at Si and SiC under SiO₂, HSE06 was 0.58 eV off on average (28% of the gap). That failed our check, as it did no better between like cases than predicting no change. On Si its +1/0 levels were on average 0.31 eV too low (28%), and its 0/−1 levels 0.13 eV too high (12%). On SiC those of a C adatom over a second-layer C, which may not be the measured centre, were 2.01 eV too high (62%). Against 46 measured levels of main-group defects in bulk crystals, placed in the middle of such stacks' channels, HSE06 gave a value for 43, and was 0.13 eV off on average (7% of the gap). That missed our marks, but beat predicting no change between like cases. Against 24 measured levels of transition metals placed likewise, HSE06 was 0.18 eV off on average (13% of the gap). That passed our check. Against 9 measured levels in insulators, which are less surely assigned, HSE06 gave a value for 7, and was 0.54 eV off on average (8% of the insulator's calculated gap), mostly too low. That missed our marks, but beat predicting no change between like cases. Against 36 measured valence offsets at insulators, HSE06 was 0.73 eV off on average (36% of their size), mostly too low. That missed our marks, but beat predicting no change between like cases. HSE06's isotropic hyperfine couplings were a median of 22% from 9 measured ones. That missed our marks, but beat predicting no change between like cases. This stack's HSE06 barrier for electrons from the valence edge of InP into amorphous Al₂O₃, as a mean over its interfaces, is 0.16 eV (4%) over the median of 2 laboratories' measurements, which span 0.6 eV. A 4×4 k-mesh moved r²SCAN's formation energies of seven defects by up to 0.03 eV (about 1%) in a stack on Si that is 12 Å wide, and a Si vacancy's by 0.18 eV (about 5%) in one of 11 Å. The search for forms had one round unless the method says two, and it can miss a lower one, above all in a glass. After one round, a harder search put some charge over 0.1 eV lower in r²SCAN in 18 of 70 random defects, by 0.55 eV on average (19% of those formation energies) and up to 1.3. After two, a third round did so in 8 of 50 others, by 0.47 eV on average (23% of those formation energies) and up to 1.0. A state with fewer than two unpaired electrons had our DFT code's light search for lower electronic states, and its standard one lowered none of 180 such states. In 139 defects, VASP's r²SCAN levels on the same structures differed by 0.02 eV on average (0.8% of the first layer's HSE06 gap).", "notes": ["In a cell of twice the area, charge 0 and −1 didn't stay at the defect or gave no result, so it may be bound only by the small cell.", "At a level outside the gap of InP, one of the two charges would in time give its carrier to those bands. It stays at the defect here, since this thin cell's gap is wider or its own atoms hold it."], "conventions": "Edges, levels and orbitals count from each functional's own valence edge of InP, where that layer comes nearest to the defect. A formation energy has the Fermi level there, and exchanges atoms with H₂ molecules. Atoms keep their numbers in the clean stack. The near atoms' places count from the defect's centre, with z across the layers. Each is at its periodic image nearest that, so a bond may cross the cell's edge. An IAO charge is an atom's charge in our DFT code's intrinsic atomic orbitals. A distortion includes any shift of whole layers against each other, which so small a cell can exaggerate.", "band_edges_eV": {"HSE06": {"InP": {"valence": 0.0, "conduction": 1.32}, "amorphous Al₂O₃": {"valence": -1.73, "conduction": 3.71}}, "HISS": {"InP": {"valence": 0.0, "conduction": 1.7}, "amorphous Al₂O₃": {"valence": -2.19, "conduction": 4.31}}, "TASK": {"InP": {"valence": 0.0, "conduction": 1.78}, "amorphous Al₂O₃": {"valence": -1.26, "conduction": 4.86}}, "r²SCAN": {"InP": {"valence": 0.0, "conduction": 1.0}, "amorphous Al₂O₃": {"valence": -1.16, "conduction": 3.21}}, "G₀W₀ from HSE06, in the bulk crystal, on HSE06's scale, with no like correction to the defect's levels": {"known_error": "G₀W₀'s edges aren't shown to be better than the hybrids'. It has no vertex terms or vibrations, its gap of Si is 1.41 eV, or 26% over the 1.12 measured at room temperature, and a start from r²SCAN made seven crystals' gaps 6 to 15% narrower.", "InP": {"valence": -0.57, "conduction": 0.9}}}, "lowest held charges as the Fermi level rises through the gap of InP": {"HSE06": ["+1"], "HISS": ["+1"], "TASK": ["+1", "−1"], "r²SCAN": ["+1"]}, "charge_transition_levels": [{"charges": "+1/0", "eV": {"HSE06": 1.99, "HISS": 2.3, "TASK": 1.9, "r²SCAN": 1.63}, "against InP": {"over the conduction edge": ["HSE06", "HISS", "TASK", "r²SCAN"]}, "in_HSE06": {"both_charges_can_be_the_lowest": false, "from the edges of InP, eV": {"over_valence": 1.99, "under_conduction": -0.67}, "from the edges of amorphous Al₂O₃, eV": {"over_valence": 3.72, "under_conduction": 1.72}, "at the fixed atoms of charge 0": {"vertical_level_eV": 1.42, "relaxation_energy_eV": 0.57}}}, {"charges": "+1/−1", "eV": {"HSE06": 1.88, "HISS": 2.16, "TASK": 1.74, "r²SCAN": 1.56}, "against InP": {"over the conduction edge": ["HSE06", "HISS", "r²SCAN"], "in the gap": ["TASK"]}, "in_HSE06": {"both_charges_can_be_the_lowest": true, "note": "The two charges differ in their bonds, so the distortion and any relaxation energy include that rebonding, which may have a barrier.", "from the edges of InP, eV": {"over_valence": 1.88, "under_conduction": -0.56}, "from the edges of amorphous Al₂O₃, eV": {"over_valence": 3.61, "under_conduction": 1.83}}}, {"charges": "0/−1", "eV": {"HSE06": 1.77, "HISS": 2.03, "TASK": 1.58, "r²SCAN": 1.5}, "against InP": {"over the conduction edge": ["HSE06", "HISS", "r²SCAN"], "in the gap": ["TASK"]}, "in_HSE06": {"both_charges_can_be_the_lowest": false, "note": "The two charges differ in their bonds, so the distortion and any relaxation energy include that rebonding, which may have a barrier.", "from the edges of InP, eV": {"over_valence": 1.77, "under_conduction": -0.45}, "from the edges of amorphous Al₂O₃, eV": {"over_valence": 3.5, "under_conduction": 1.94}, "at the fixed atoms of charge −1": {"vertical_level_eV": 0.8, "relaxation_energy_eV": 0.98}}}], "U = E(q+1) + E(q−1) − 2E(q), in eV, by q": {"0": {"HSE06": -0.22, "HISS": -0.28, "TASK": -0.32, "r²SCAN": -0.12}}, "charge_states": [{"charge": "+1", "formation_energy_eV": {"HSE06": -1.13, "HISS": -1.47, "r²SCAN": -0.79}, "in_HSE06": {"net_spin_moment_mu_B": 0, "atoms": [{"atom": "H263", "bonds_angstrom": {"P96": 1.407}, "iao_charge": 0.04}, {"atom": "P96", "bonds_angstrom": {"H263": 1.407, "In104": 2.481, "In83": 2.58, "In88": 2.604}, "bond_angles_degrees": [104.6, 106.7, 107.9, 109.8, 111.5, 115.6], "iao_charge": -0.14, "iao_charge_in_the_clean_stack": -0.31}, {"atom": "In99", "bonds_angstrom": {"O105": 2.033, "O111": 2.068, "O137": 2.147, "P89": 2.449}, "bond_angles_degrees": [88.3, 90.8, 110.9, 116.7, 116.8, 126.6], "iao_charge": 1.05, "iao_charge_in_the_clean_stack": 1.0}, {"atom": "O184", "bonds_angstrom": {"Al202": 1.715, "Al207": 1.81, "Al143": 2.089}, "bond_angles_degrees": [86.2, 125.5, 140.3], "iao_charge": -0.92, "iao_charge_in_the_clean_stack": -0.9}], "new_bonds_angstrom": {"P96–H263": 1.41, "In99–O137": 2.15, "Al143–O184": 2.09}, "broken_bonds_angstrom": {"P96–In99": 4.23, "In99–O184": 3.01}, "largest_move_of_a_host_atom_angstrom": {"within 5 Å": 1.12, "beyond": 0.22}, "included_correction_for_periodic_images_eV": 0.06, "near_atoms_angstrom": {"H263": [-0.05, 0.08, 0.11], "P96": [-0.78, 0.7, -0.91], "O105": [2.15, 0.76, 1.08], "In99": [2.29, -1.26, 1.23], "In104": [-2.36, 2.2, 0.27], "In83": [0.79, 2.17, -2.35], "In88": [-2.23, -1.02, -2.23], "O162": [0.2, 2.27, 2.69], "Al143": [1.85, 1.65, 2.58], "O184": [0.85, 0.08, 3.52], "P89": [2.52, -2.52, -0.86], "O111": [1.45, -2.44, 2.71], "H114": [-1.54, -3.01, 2.04], "O106": [-3.79, 1.09, 1.33], "In100": [3.61, 2.07, 0.24], "P75": [2.29, 0.6, -3.69], "P91": [2.17, 3.73, -0.9], "Al207": [-0.17, 1.35, 4.29], "Al202": [1.15, -1.48, 4.16], "O137": [4.04, -1.09, 2.45]}}, "change of HSE06's formation energy in a cell of twice the area, eV": 0.05, "higher_forms_without_the_electronic_search": {"r²SCAN": [{"eV_higher": 0.83, "net_spin_moment_mu_B": 0, "new_bonds_angstrom": {"P96–H263": 1.44, "In99–O137": 2.29}, "broken_bonds_angstrom": {"In83–P96": 3.62, "P96–In99": 3.27}}, {"eV_higher": 0.96, "net_spin_moment_mu_B": 0, "new_bonds_angstrom": {"P89–H263": 1.42, "In98–O113": 2.21}, "broken_bonds_angstrom": {"P89–In98": 3.91, "In101–O113": 2.59}}, {"eV_higher": 1.02, "net_spin_moment_mu_B": 0, "new_bonds_angstrom": {"P89–H263": 1.43}, "broken_bonds_angstrom": {"In81–P89": 3.58}}, {"eV_higher": 1.17, "net_spin_moment_mu_B": 0, "new_bonds_angstrom": {"In84–H263": 2.15, "P89–H263": 1.43}, "broken_bonds_angstrom": {"In84–P89": 3.48}}, {"eV_higher": 1.38, "net_spin_moment_mu_B": 0, "new_bonds_angstrom": {"P75–H263": 1.43, "In99–O137": 2.21, "Al143–O184": 2.08}, "broken_bonds_angstrom": {"In68–P75": 3.28, "P96–In99": 3.63, "In99–O184": 2.99}}]}}, {"charge": "0", "formation_energy_eV": {"HSE06": 0.86, "HISS": 0.83, "r²SCAN": 0.84}, "in_HSE06": {"net_spin_moment_mu_B": 1, "atoms": [{"atom": "H263", "bonds_angstrom": {"P96": 1.406}, "iao_charge": 0.03}, {"atom": "P96", "bonds_angstrom": {"H263": 1.406, "In104": 2.535, "In83": 2.563, "In88": 2.566}, "bond_angles_degrees": [102.1, 105.0, 106.9, 110.0, 115.3, 116.5], "iao_charge": -0.14, "iao_charge_in_the_clean_stack": -0.31}, {"atom": "In99", "bonds_angstrom": {"O105": 2.033, "O111": 2.074, "O137": 2.151, "P89": 2.448}, "bond_angles_degrees": [88.1, 90.4, 110.3, 116.0, 117.6, 127.0], "iao_charge": 1.04, "iao_charge_in_the_clean_stack": 1.0}, {"atom": "O184", "bonds_angstrom": {"Al202": 1.709, "Al207": 1.806, "Al143": 2.14}, "bond_angles_degrees": [85.6, 126.8, 140.3], "iao_charge": -0.92, "iao_charge_in_the_clean_stack": -0.9}], "new_bonds_angstrom": {"P96–H263": 1.41, "In99–O137": 2.15, "Al143–O184": 2.14}, "broken_bonds_angstrom": {"P96–In99": 4.22, "In99–O184": 3.03}, "largest_move_of_a_host_atom_angstrom": {"within 5 Å": 1.12, "beyond": 0.29}, "hirshfeld_spins": {"In104": 0.19, "In97": 0.15, "P96": 0.06, "P94": 0.05}, "hyperfine_couplings_MHz": [{"atom": "In104", "isotope": "In-115", "isotropic": 1361.4, "principal_values": [1309.9, 1313.7, 1460.7]}, {"atom": "In97", "isotope": "In-115", "isotropic": 1345.4, "principal_values": [1315.4, 1316.3, 1404.5]}, {"atom": "P94", "isotope": "P-31", "isotropic": 352.5, "principal_values": [341.6, 346.5, 369.4]}, {"atom": "P91", "isotope": "P-31", "isotropic": 317.8, "principal_values": [311.1, 312.0, 330.4]}], "localised_orbitals": [{"eV": 1.56, "spin": "up", "filling": 1.0, "share_on_the_near_atoms": 0.39, "largest_shares": {"In104": 0.18, "In97": 0.14, "P94": 0.06, "P96": 0.06}}], "included_correction_for_periodic_images_eV": 0.0, "near_atoms_angstrom": {"H263": [0.0, 0.0, 0.0], "P96": [-0.79, 0.67, -0.95], "O105": [2.15, 0.76, 1.07], "In99": [2.28, -1.27, 1.21], "In104": [-2.11, 2.38, 0.38], "In83": [0.78, 2.15, -2.33], "In88": [-2.21, -1.03, -2.26], "O162": [0.18, 2.24, 2.7], "Al143": [1.85, 1.67, 2.56], "O184": [0.84, 0.05, 3.53], "P89": [2.54, -2.54, -0.86], "O111": [1.45, -2.47, 2.69], "H114": [-1.57, -3.0, 2.05], "O106": [-3.67, 1.14, 1.31], "In100": [3.6, 2.07, 0.21], "P75": [2.31, 0.6, -3.7], "P91": [2.17, 3.74, -0.93], "Al207": [-0.17, 1.34, 4.3], "Al202": [1.15, -1.51, 4.14], "O137": [4.04, -1.09, 2.44]}}, "higher_forms_without_the_electronic_search": {"r²SCAN": [{"eV_higher": 0.33, "net_spin_moment_mu_B": 1, "new_bonds_angstrom": {"P89–H263": 1.44}, "broken_bonds_angstrom": {"P89–In99": 3.59}}, {"eV_higher": 0.51, "net_spin_moment_mu_B": 1, "new_bonds_angstrom": {"P96–H263": 1.42, "In99–O137": 2.39}, "broken_bonds_angstrom": {"In83–P96": 3.59}}, {"eV_higher": 1.22, "net_spin_moment_mu_B": 1, "new_bonds_angstrom": {"In81–H263": 2.1}}]}}, {"charge": "−1", "formation_energy_eV": {"HSE06": 2.63, "HISS": 2.86, "r²SCAN": 2.34}, "in_HSE06": {"net_spin_moment_mu_B": 0, "atoms": [{"atom": "H263", "bonds_angstrom": {"P96": 1.408}, "iao_charge": 0.02}, {"atom": "P96", "bonds_angstrom": {"H263": 1.408, "In88": 2.546, "In83": 2.551, "In104": 2.626}, "bond_angles_degrees": [91.3, 102.0, 107.0, 107.5, 114.0, 131.1], "iao_charge": -0.15, "iao_charge_in_the_clean_stack": -0.31}, {"atom": "In99", "bonds_angstrom": {"O105": 2.036, "O111": 2.077, "O137": 2.156, "P89": 2.46}, "bond_angles_degrees": [87.8, 90.1, 108.7, 113.2, 116.6, 131.3], "iao_charge": 1.05, "iao_charge_in_the_clean_stack": 1.0}, {"atom": "O184", "bonds_angstrom": {"Al202": 1.694, "Al207": 1.79}, "bond_angles_degrees": [128.9], "iao_charge": -0.93, "iao_charge_in_the_clean_stack": -0.9}, {"atom": "In104", "bonds_angstrom": {"O116": 2.169, "P95": 2.551, "P96": 2.626, "In97": 3.097}, "bond_angles_degrees": [89.2, 93.4, 106.4, 113.5, 118.0, 135.4], "iao_charge": 0.43, "iao_charge_in_the_clean_stack": 0.76}, {"atom": "O106", "bonds_angstrom": {"Al177": 1.73, "In103": 1.973}, "bond_angles_degrees": [132.7], "iao_charge": -0.92, "iao_charge_in_the_clean_stack": -0.88}], "new_bonds_angstrom": {"P96–H263": 1.41, "In97–In104": 3.1, "In99–O137": 2.16}, "broken_bonds_angstrom": {"P96–In99": 4.26, "In99–O184": 2.97, "In104–O106": 2.87}, "largest_move_of_a_host_atom_angstrom": {"within 5 Å": 1.08, "beyond": 0.46}, "localised_orbitals": [{"eV": 0.94, "spin": "both", "filling": 1.0, "share_on_the_near_atoms": 0.41, "largest_shares": {"In104": 0.22, "In97": 0.13, "P94": 0.09, "P95": 0.06}}], "included_correction_for_periodic_images_eV": 0.06, "near_atoms_angstrom": {"H263": [0.03, 0.06, -0.07], "P96": [-0.85, 0.77, -0.91], "O105": [2.17, 0.78, 1.06], "In99": [2.22, -1.25, 1.23], "In83": [0.76, 2.14, -2.33], "In88": [-2.19, -0.96, -2.22], "In104": [-1.62, 2.91, 0.4], "O162": [0.25, 2.22, 2.76], "Al143": [1.93, 1.75, 2.52], "O184": [0.82, -0.04, 3.55], "P89": [2.55, -2.52, -0.85], "O111": [1.45, -2.53, 2.68], "H114": [-1.6, -2.99, 2.07], "O106": [-3.7, 1.14, 1.27], "In100": [3.6, 2.08, 0.16], "P75": [2.31, 0.62, -3.72], "P91": [2.18, 3.75, -0.98], "Al207": [-0.13, 1.28, 4.31], "Al202": [1.15, -1.59, 4.14], "In103": [-4.63, -0.49, 0.67], "O116": [-2.57, 3.3, 2.31], "O137": [4.01, -1.1, 2.43], "In97": [0.68, 4.93, 0.91], "Al177": [-3.97, 2.22, 2.59], "P95": [-3.72, 3.76, -0.78]}}, "higher_forms_without_the_electronic_search": {"HSE06": [{"eV_higher": 0.06, "net_spin_moment_mu_B": 0, "new_bonds_angstrom": {"In81–H263": 2.03, "In88–H263": 2.07}}], "r²SCAN": [{"eV_higher": 0.08, "net_spin_moment_mu_B": 0, "new_bonds_angstrom": {"P96–H263": 1.44, "In99–O137": 2.37}, "broken_bonds_angstrom": {"P96–In104": 3.15, "In99–O184": 2.82}}, {"eV_higher": 0.16, "net_spin_moment_mu_B": 0, "new_bonds_angstrom": {"In83–H263": 2.1, "In100–H263": 2.02}}]}}], "agreement_of_the_functionals": {"formation_energies_of_one_sign": "3 of 3"}, "run_times": ["r²SCAN relaxation in our DFT code (262 atoms): 101 s on 16 vCPUs (AMD EPYC).", "search of the defect's forms with the learned potential PET-MAD, 2 runs (263 atoms): 263 to 310 s each on 16 vCPUs (AMD EPYC, Intel Xeon).", "r²SCAN single point with a search for lower states in our DFT code (262 atoms): 168 s on 16 vCPUs (AMD EPYC).", "r²SCAN rough single points on the proposed forms in our DFT code, 8 runs (263 atoms): 168 to 371 s each on 16 vCPUs (AMD EPYC 9755, Intel Xeon 6975P-C, Intel Xeon Platinum 8259CL).", "r²SCAN relaxation in our DFT code, 25 runs (262 to 263 atoms): 12 to 38 s each on one H100.", "relaxations with a learned potential, and not DFT, 6 runs (263 atoms): 9 to 18 s each on one shared H100.", "r²SCAN single point with a search for lower states in our DFT code, 3 runs (263 atoms): 15 to 20 s each on one H100.", "HSE06 relaxation in our DFT code (262 atoms): 233 s on 32 vCPUs (AMD EPYC).", "HSE06 single point with a search for lower states in our DFT code (262 atoms): 54 s on one H200.", "HSE06 relaxation in our DFT code, 7 runs (263 to 525 atoms): 19 to 135 s each on one H100.", "HSE06 single point with a search for lower states in our DFT code, 5 runs (263 atoms): 46 to 55 s each on one H100.", "HISS single point with a search for lower states in our DFT code, 3 runs (263 atoms): 62 to 74 s each on one H100.", "HISS single point with a search for lower states in our DFT code (262 atoms): 61 s on one H200.", "TASK single point with a search for lower states in our DFT code, 3 runs (263 atoms): 16 s each on one H100.", "TASK single point with a search for lower states in our DFT code (262 atoms): 163 s on 16 vCPUs (AMD EPYC).", "HSE06 relaxation in our DFT code (524 atoms): 54 s on one H200."]}